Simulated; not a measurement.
{"conductor": "Ir (fcc)", "grain_boundary": "asymmetric 46.8° boundary (1 -12 8)/(14 -3 2) (Σ19)", "series": ["Asymmetric high-angle grain boundaries in Ir (fcc)", "The asymmetric 46.8° boundary (1 -12 8)/(14 -3 2) (Σ19) in cubic conductors"], "method_of_the_energies": "Plane-wave PAW DFT in our DFT code, at 0 K, without vibrations or spin–orbit coupling. The periodic cell has 234 atoms, and two boundaries about 16 Å apart, which an inversion makes alike. r²SCAN relaxed its atoms (to 0.015 eV/Å, on a coarser mesh, and without the program's test for saddles) and its third vector. The energies are single points on a mesh of 20 k-points in the whole zone, in a single layer along the normal, with a Gaussian smearing of 0.15 eV extrapolated to none, and with the search for lower electronic states on. Those in PBEsol and RPBE are on r²SCAN's structures, scaled evenly to each method's own bulk volume. The plane waves fade out smoothly around 570 eV in r²SCAN, 450 eV in PBEsol and 450 eV in RPBE. The boundary's energy is the excess over the perfect crystal, on the same k-points in the plane, so that much of their error cancels.", "method_of_the_resistance": "Landauer transmission at zero bias between two semi-infinite perfect crystals, from plane-wave PAW DFT in our DFT code, in r²SCAN, PBEsol, LAK (the meta-GGA of Lebeda, Aschebrock and Kümmel) and PBEsol+SOC (with spin–orbit coupling), all on one structure. The junction's potential comes from a slab of 344 atoms, with about 15 Å or more of each crystal, k-points that span 38 Å or more, a Gaussian smearing of 0.1 eV and no search for lower electronic states. Each crystal's potential comes from a bulk run of its own. The plane waves fade out smoothly around 570 eV in r²SCAN, 330 eV in PBEsol, 570 eV in LAK and 330 eV in PBEsol+SOC. The conductance per area, G, is averaged over the electrons' energies at 300 K, with the atoms at rest, and is summed over 50 inequivalent k-points in r²SCAN, on a fixed mesh of 12×8. With G₁ and G₂ the perfect crystals' ballistic conductances, the specific resistance is 1/G − (1/G₁ + 1/G₂)/2, a formula that takes the arriving electrons' directions to be randomised. 1 fΩ m² is 10⁻¹⁵ Ω m². The junction is one boundary of the periodic cell, cut midway to the next on each side, and not relaxed again. The program's second, refined self-consistent run was left out.", "structure_found_by": "Learned potentials only proposed the structures. 2 independent searches, and one more from their best, made 1,952 trials on the learned NEP89 and PET-MAD-XS, many with annealing, that varied the grains' slide and the boundary's number of atoms. The learned PET-MAD ranked the best. r²SCAN relaxed 5 candidates, and this is the lowest that ended soundly, as the relaxation's mesh ranked them. No larger repeat was tried, and the search kept the boundary to a layer about 10 Å thick.", "tests": "These tests began from our usual meshes, which have a single layer of k-points along the normal. We tested one randomly drawn high-angle boundary in each of nine conductors, in r²SCAN. Grains about 1.7 times as thick changed the energy by at most 3%. Outside MoSi2, they changed the resistance by 4% in Cu and by under 2% in the rest. In six, 18 Å of each crystal in place of 11, and a finer sum over k-points, each changed the resistance by under 1%. MoSi2's changed by 7% with a longer slab and by 2% with a finer sum. Searches twice as long, from other seeds, changed the energy by at most 1.9% for eight boundaries in elemental metals and eight in compounds, but two of their resistances by 5 and 9%. For one boundary each in CoAl, RhAl, IrAl, NiSi and NiSi2, 22 Å of each crystal in place of 15 changed the resistance by at most 0.4%, though a crystal's potential had strayed by up to 0.5 eV. On 15 ordered grain boundaries in 11 conductors, 25 Å of each crystal in the slab changed the resistance by at most 0.5%. As a second code, SIESTA with TBtrans repeated 21 of our smaller general boundaries and faults in PBEsol, on the same structures and by the same formula. Of those, 9 had guests, and all were drawn at random. Our DFT code's whole resistance differed from SIESTA's by a median 0.9%, and by at most 19%.", "lab_check": "This method missed its lab check. As a share of what measured polycrystals show for each boundary crossed, which is itself uncertain by up to twofold, the median resistance of three to five clean general boundaries was about 110% in Al, 30% in Cu and 30% in Ni. Against less certain measurements it was about 110% in Ag, 50% in Au and 90% in Mo. In Zn the search gave too few boundaries to compare. Earlier studies by this method missed too, as real boundaries in bulk metals resisted more than the calculated ones. These energies haven't been compared with measurements.", "geometry": {"chosen": "At random, from the boundaries with unlike planes on the two sides that fit a small periodic cell, are turned by over 15° and lie over 10° from a symmetric one, leaving out those near Σ3 to Σ11. It stands for a general boundary, but isn't a draw from a real film's.", "lower grain": {"plane": "(1 -12 8)", "along_x": "[4 1 1]"}, "upper grain": {"plane": "(14 -3 2)", "along_x": "[1 4 -1]"}, "disorientation_deg": 46.8, "that_smallest_equivalent_rotation's_axis_from_the_boundary's_normal_deg": 41, "sigma": 19, "largest_strain_of_either_grain_in_the_plane_percent": 0.0, "r²SCAN_lattice_constants_A": [3.845, 3.845, 3.845]}, "energy_J_m2": {"r²SCAN": 1.69, "PBEsol": 1.82, "RPBE": 1.54}, "resistance": {"r²SCAN": {"specific_resistance_fOhm_m2": 0.51, "conductance_per_fOhm_m2": 1.0, "perfect_crystal's_ballistic_conductance_per_fOhm_m2": {"lower grain": 2.04, "upper grain": 2.04}, "percent_of_channels_reflected": {"lower grain": 50.9, "upper grain": 51.1}, "percent_that_must_reflect_for_want_of_a_channel_at_the_same_wavevector_of_this_cell": {"lower grain": 2.0, "upper grain": 3.0}, "change_in_the_resistance_on_every_other_k_point_percent": 0.4}, "PBEsol": {"specific_resistance_fOhm_m2": 0.501, "conductance_per_fOhm_m2": 1.013, "perfect_crystal's_ballistic_conductance_per_fOhm_m2": {"lower grain": 2.05, "upper grain": 2.06}, "percent_of_channels_reflected": {"lower grain": 50.7, "upper grain": 50.8}, "percent_that_must_reflect_for_want_of_a_channel_at_the_same_wavevector_of_this_cell": {"lower grain": 2.0, "upper grain": 3.0}, "change_in_the_resistance_on_every_other_k_point_percent": 0.4}, "LAK": {"specific_resistance_fOhm_m2": 0.532, "conductance_per_fOhm_m2": 0.9705, "perfect_crystal's_ballistic_conductance_per_fOhm_m2": 2.01, "percent_of_channels_reflected": 51.7, "percent_that_must_reflect_for_want_of_a_channel_at_the_same_wavevector_of_this_cell": 3.0, "change_in_the_resistance_on_every_other_k_point_percent": 0.7}, "PBEsol+SOC": {"specific_resistance_fOhm_m2": 0.542, "conductance_per_fOhm_m2": 0.9469, "perfect_crystal's_ballistic_conductance_per_fOhm_m2": {"lower grain": 1.94, "upper grain": 1.95}, "percent_of_channels_reflected": {"lower grain": 51.2, "upper grain": 51.4}, "percent_that_must_reflect_for_want_of_a_channel_at_the_same_wavevector_of_this_cell": {"lower grain": 2.0, "upper grain": 3.0}, "change_in_the_resistance_on_every_other_k_point_percent": 0.1}}, "its_range_across_methods_as_percent_of_their_mean": 7.8, "resistivity_that_one_such_boundary_across_a_line_every_10_nm_would_add_uOhm_cm": {"r²SCAN": 5.1, "PBEsol": 5.01, "LAK": 5.32, "PBEsol+SOC": 5.42}, "resistance_over_that_of_a_wall_that_scatters_every_electron_at_random": {"r²SCAN": 1.0, "PBEsol": 1.0, "LAK": 1.1, "PBEsol+SOC": 1.1}, "copper_by_the_same_methods": {"of": "the same boundary", "specific_resistance_fOhm_m2": {"r²SCAN": 0.124, "PBEsol": 0.124, "LAK": 0.128}, "this_one's_over_that": {"r²SCAN": 4.1, "PBEsol": 4.0, "LAK": 4.2}}, "another_form_of_this_boundary": {"about": "In r²SCAN, the highest form on which one of the searches ended, as the relaxation's mesh ranked them.", "energy_J_m2": 1.7, "specific_resistance_fOhm_m2": 0.484}, "the_boundary": {"about": "In r²SCAN, against the perfect crystal with as many atoms. An atom is disturbed if its dozen or so nearest neighbours lie, as a root mean square, over 0.27 Å from their places on either side.", "repeat's_area_A2": 106.9, "excess_volume_A3_per_A2": 0.34, "disturbed_atoms_per_nm2": 32.8, "thickness_of_their_layer_A": 6.1, "change_in_pairs_within_3.28_A_per_nm2": {"Ir–Ir": -20.6}, "shortest_distances_A": {"Ir–Ir": {"here": 2.47, "in_the_bulk": 2.72}}, "roomiest_hole's_distance_to_its_atoms_A": {"here": 2.3, "in_the_bulk": 1.92}}, "structure": {"repeat_in_the_plane_A": [[8.1564, 0.0, 0.0], [-3.6251, 13.1018, 0.0]], "lower_crystal": {"fills_the_heights_below_A": -0.067, "vectors_A": [[-8.1564, 0.0, 0.0], [3.6251, -13.1018, 0.0], [-4.0782, 5.924, 0.133]], "atoms_A": [["Ir", 2.266, 6.551, 0.0]]}, "atoms_between_A": [["Ir", 2.266, 6.551, 0.0], ["Ir", -1.814, 12.47, 0.103], ["Ir", 5.888, 5.298, 0.279], ["Ir", 1.817, 11.22, 0.398], ["Ir", 1.349, 4.043, 0.531], ["Ir", -2.713, 9.968, 0.657], ["Ir", 4.98, 2.798, 0.824], ["Ir", 0.914, 8.709, 0.914], ["Ir", 0.452, 1.54, 1.075], ["Ir", 4.537, 7.46, 1.214], ["Ir", 4.075, 0.284, 1.325], ["Ir", -0.002, 6.204, 1.448], ["Ir", 4.077, 12.132, 1.591], ["Ir", 3.619, 4.954, 1.745], ["Ir", -0.448, 10.868, 1.834], ["Ir", -0.914, 3.709, 2.018], ["Ir", 3.179, 9.619, 2.125], ["Ir", 2.721, 2.446, 2.268], ["Ir", -1.35, 8.358, 2.369], ["Ir", 6.34, 1.199, 2.528], ["Ir", 2.27, 7.097, 2.661], ["Ir", -1.808, 13.041, 2.761], ["Ir", 5.881, 5.853, 2.944], ["Ir", 1.82, 11.79, 3.053], ["Ir", 1.355, 4.593, 3.187], ["Ir", -2.717, 10.537, 3.287], ["Ir", 4.977, 3.351, 3.513], ["Ir", 0.93, 9.267, 3.577], ["Ir", 0.44, 2.104, 3.724], ["Ir", 4.547, 8.015, 3.86], ["Ir", 4.088, 0.84, 4.002], ["Ir", 0.003, 6.747, 4.101], ["Ir", 4.069, 12.708, 4.242], ["Ir", 3.626, 5.504, 4.435], ["Ir", -0.443, 11.433, 4.465], ["Ir", -0.949, 4.251, 4.704], ["Ir", 3.204, 10.197, 4.791], ["Ir", 2.725, 3.004, 4.952], ["Ir", -1.356, 8.948, 4.984], ["Ir", 6.312, 1.764, 5.215], ["Ir", 2.297, 7.677, 5.308], ["Ir", 1.823, 0.495, 5.41], ["Ir", 5.884, 6.401, 5.627], ["Ir", 1.823, 12.376, 5.756], ["Ir", 1.329, 5.151, 5.841], ["Ir", -2.721, 11.127, 5.938], ["Ir", 0.949, 9.875, 6.221], ["Ir", 4.969, 3.9, 6.24], ["Ir", 0.468, 2.678, 6.341], ["Ir", 4.53, 8.62, 6.494], ["Ir", -0.011, 7.375, 6.675], ["Ir", 4.064, 1.412, 6.688], ["Ir", 7.709, 0.163, 6.813], ["Ir", -0.453, 12.022, 7.094], ["Ir", 3.597, 6.084, 7.157], ["Ir", -0.97, 4.743, 7.427], ["Ir", 3.229, 10.737, 7.449], ["Ir", -1.35, 9.59, 7.516], ["Ir", 2.724, 3.578, 7.691], ["Ir", 2.308, 8.259, 7.959], ["Ir", 1.674, 0.983, 8.005], ["Ir", 5.927, 7.063, 8.139], ["Ir", 1.231, 5.809, 8.369], ["Ir", 7.459, 2.261, 8.598], ["Ir", 2.349, 12.97, 8.663], ["Ir", 0.996, 10.548, 8.862], ["Ir", 5.24, 3.671, 9.112], ["Ir", -0.096, 8.086, 9.183], ["Ir", 3.87, 1.278, 9.373], ["Ir", -1.205, 11.979, 9.571], ["Ir", -2.563, 9.609, 9.71], ["Ir", 4.135, 7.292, 9.827], ["Ir", 2.953, 4.916, 9.99], ["Ir", 1.551, 2.627, 10.02], ["Ir", 0.158, 0.23, 10.123], ["Ir", 3.356, 10.972, 10.213], ["Ir", 2.014, 8.643, 10.557], ["Ir", -0.731, 3.963, 10.645], ["Ir", 0.654, 6.229, 10.774], ["Ir", 6.06, 1.598, 10.787], ["Ir", 1.059, 12.346, 10.949], ["Ir", -0.298, 9.975, 11.13], ["Ir", -1.659, 7.586, 11.252], ["Ir", 5.169, 5.28, 11.328], ["Ir", 3.811, 2.915, 11.461], ["Ir", 2.409, 0.572, 11.609], ["Ir", -2.597, 11.314, 11.742], ["Ir", 4.238, 8.978, 11.926], ["Ir", 2.905, 6.625, 12.084], ["Ir", 1.55, 4.239, 12.189], ["Ir", 0.176, 1.929, 12.265], ["Ir", 3.318, 12.686, 12.38], ["Ir", 1.962, 10.346, 12.574], ["Ir", 0.605, 7.978, 12.749], ["Ir", -0.759, 5.609, 12.852], ["Ir", 6.072, 3.271, 12.936], ["Ir", 4.697, 0.913, 13.083], ["Ir", -0.306, 11.681, 13.23], ["Ir", -1.652, 9.313, 13.381], ["Ir", 5.149, 6.952, 13.511], ["Ir", 3.8, 4.605, 13.634], ["Ir", 2.448, 2.25, 13.754], ["Ir", -2.562, 13.026, 13.868], ["Ir", 4.232, 10.67, 14.036], ["Ir", 2.882, 8.311, 14.205], ["Ir", 1.523, 5.957, 14.334], ["Ir", 0.174, 3.599, 14.405], ["Ir", 6.963, 1.257, 14.541], ["Ir", 1.972, 12.016, 14.69], ["Ir", 0.623, 9.671, 14.835], ["Ir", -0.74, 7.311, 14.985], ["Ir", 6.057, 4.957, 15.107], ["Ir", 4.709, 2.611, 15.203], ["Ir", 3.337, 0.257, 15.346], ["Ir", -1.652, 11.002, 15.477], ["Ir", 5.147, 8.655, 15.648], ["Ir", 3.79, 6.306, 15.782], ["Ir", 2.43, 3.959, 15.894]], "upper_crystal": {"fills_the_heights_above_A": 15.961, "vectors_A": [[8.1564, 0.0, 0.0], [-3.6251, 13.1018, 0.0], [-1.3594, -2.3508, 0.133]], "atoms_A": [["Ir", 2.43, 3.959, 15.894]]}}, "run_times": ["r²SCAN relaxation of the bulk, in our DFT code (1 atoms): 6 s on 16 vCPUs (AMD EPYC).", "search for the boundary's low forms, on the learned potentials NEP89, PET-MAD-XS and PET-MAD, 3 runs: 1,931 to 2,047 s each on 32 vCPUs (AMD EPYC, Intel Xeon).", "r²SCAN relaxation of a form of the boundary, in our DFT code, 5 runs (224 to 234 atoms): 311 to 434 s each on 32 vCPUs (AMD EPYC, Intel Xeon).", "r²SCAN single points of the grains' perfect crystals, in our DFT code (1 atoms): 11 s on 16 vCPUs (Intel Xeon 6975P-C).", "r²SCAN single point of the bicrystal, in our DFT code, 2 runs (226 to 234 atoms): 145 to 154 s each on one H100.", "r²SCAN single points of the grains' perfect crystals, in our DFT code (1 atoms): 22 s on one H100.", "PBEsol relaxation of the bulk, in our DFT code (1 atoms): 6 s on 16 vCPUs (AMD EPYC).", "PBEsol single point of the bicrystal, in our DFT code (234 atoms): 71 s on one H100.", "PBEsol single points of the grains' perfect crystals, in our DFT code (1 atoms): 20 s on one H100.", "RPBE relaxation of the bulk, in our DFT code (1 atoms): 9 s on 16 vCPUs (AMD EPYC).", "RPBE single point of the bicrystal, in our DFT code (234 atoms): 69 s on one H100.", "RPBE single points of the grains' perfect crystals, in our DFT code (1 atoms): 19 s on one H100.", "r²SCAN transmission in our DFT code, 2 runs (339 to 344 atoms): 402 to 405 s each on one H100.", "PBEsol transmission in our DFT code (344 atoms): 251 s on one H100.", "LAK transmission in our DFT code (344 atoms): 431 s on one H100.", "PBEsol+SOC transmission in our DFT code (344 atoms): 2,548 s on one H100."]}